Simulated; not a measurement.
{"formula": "NiRuP", "space_group": "P4/nmm", "property": "electric field gradients and quadrupole couplings", "method": {"name": "r²SCAN", "program": "our DFT code", "known_error": "In our tests on 74 crystals, 83 quadrupole couplings of various elements lay typically 10% from the measured ones, and within 25% four times in five, though small ones can be far off."}, "notes": ["The gradients are for atoms at rest. Vzz is the tensor's principal value of largest size. A coupling is the size of eQVzz/h, for the isotope's tabulated quadrupole moment Q (Stone, IAEA, INDC(NDS)-0833, 2021). A site's number counts its element's sites in the structure's order.", "The gradient at Ni is less sure than the known error says. In our repeats of gradients over 0.3 × 10²¹ V/m² that passed our other checks, our DFT code's and VASP's sizes differed by over a quarter at 17 of 48 sites of Ni and 12 of 44 of Ir, against 4% of all others."], "caution": "Some of these results are doubtful; see the notes after them.", "structure": {"origin_choice": 2, "cell": {"a": 7.59, "c": 5.329}, "sites": [["Ni", "8i", 0.25, 0.0119, 0.2413], ["Ru", "8i", 0.25, 0.5133, 0.7399], ["P", "2a", 0.75, 0.25, 0], ["P", "2c", 0.25, 0.25, 0.9741], ["P", "4e", 0, 0, 0.5]], "relaxed_in": "r²SCAN", "starting_structure": "a calculated one from the Open Quantum Materials Database"}, "values": {"sites": {"Ni": {"Vzz_1e21_V_per_m2": -1.07, "asymmetry": 0.36, "Vzz_axis": "at 17° to its shortest bond (to P)", "isotope": "61Ni", "quadrupole_coupling_size_MHz": 4.2, "highest_NQR_line_MHz": 2.15}, "Ru": {"Vzz_1e21_V_per_m2": 2.56, "asymmetry": 0.47, "isotope": "101Ru", "quadrupole_coupling_size_MHz": 28.5, "highest_NQR_line_MHz": 8.23}, "P1": {"Vzz_1e21_V_per_m2": -0.17, "asymmetry": 0.0}, "P2": {"Vzz_1e21_V_per_m2": -0.21, "asymmetry": 0.0}, "P3": {"Vzz_1e21_V_per_m2": 3.58, "asymmetry": 0.63}}}, "ground_state": {"method": "r²SCAN", "program": "our DFT code", "energy_above_hull_meV_per_atom": 8, "magnetic_order": "none"}, "notes_on_the_results": {"notes": ["At Ni, a coarser mesh of k-points changes the gradient by 5%.", "By Löwdin's projections, Ni's d orbitals hold 8.89 electrons, and dxy + dx²−y² − (dxz + dyz)/2 − dz² is 0.00, with z along the axis of Vzz. These counts move charge from anions to cations, so they compare only between sites with like neighbours, and to about 0.03 electron. A positive imbalance makes Vzz more positive, but uneven p orbitals, which aren't counted, often outweigh it.", "At Ru, P1, P2 and P3, a coarser mesh of k-points may change the gradient by up to a quarter, or by 0.04 × 10²¹ V/m² where it is small.", "The remaining notes are on the crystal's structure and ground state.", "The crystal lies 8 meV per atom above another structure of this formula, one from Alexandria in space group F-43m."]}, "run_times": {"this_property": ["Our DFT code, r²SCAN single point with electric field gradients, 2 runs (24 atoms): 21 s (300 k-points) and 39 s (588 k-points) on 16 vCPUs (Intel Xeon).", "Our DFT code, r²SCAN single point (24 atoms, 300 k-points): 34 s on 16 vCPUs (Intel Xeon).", "Together these used 25 vCPU-minutes."]}}